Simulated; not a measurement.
{"material": "amorphous Ta₀.₈Sc₀.₂O₁.₆₇N₀.₄₂ on Si", "family": "amorphous insulators on silicon, germanium and other cubic channels", "design": {"channel": "Si", "host": "Ta", "guest": "Sc", "share": 0.2, "nitrogen": 0.2}, "what": "one periodic stack of amorphous Ta₀.₈Sc₀.₂O₁.₆₇N₀.₄₂ and Si(001), with two interfaces", "formula": "Sc7Ta29N18O72Si88", "method": "A stack is periodic, with two abrupt interfaces on Si(001), and has no native oxide, interlayer, hydrogen or fixed charge. The insulator has just enough extra anions to take the electrons of the faces' cut bonds. The insulator was melted and quenched between the faces by the learned potential PET-MAD, with every mass set to 25 u, under restraints that keep the channel whole, its back bonds free of anions, the anions apart and the film unpolarised. Then r²SCAN relaxed it for up to about eight steps at one k-point, with the channel's inner planes held, and lined up the two sides by the potentials at their atoms. The insulator's edges are medians over 6 cells of the glass alone, which PET-MAD quenched and r²SCAN relaxed. They are from PBE0 with 1/ε∞ of exact exchange, in one snapshot of PET-MAD's zero-point and 300 K vibrations. The channel's edges are HSE06's at r²SCAN's lattice, with the valence edge raised as spin–orbit coupling raises r²SCAN's. The code is our DFT code, but for the channel's lattice and spin–orbit shift and the glass's ε∞, which are VASP's.", "check_against_measurements": {"summary": "This method failed its check, against internal photoemission from one group on 12 channels and photoemission from seven groups on silicon. Between channels, a change in the insulator's conduction edge over the channel's valence edge was 0.68 eV off (root mean square), where 0.5 was allowed and predicting no change gives 0.70. A change of insulator was 0.69 eV off for electrons, against 0.64, and 0.87 for holes, against 0.92. Without silica, both were about twice as far off as predicting no change. Against internal photoemission, the conduction edges of insulators other than silica lay 0.5 eV too low on silicon, on average, and 0.5 eV too high on germanium. Barriers for holes were 0.7 eV too high on average, and Al₂O₃'s and HfO₂'s on silicon 0.9 to 2.3 eV too high. Nine of the alloy channels weren't compared, SiGe among them. The channel's gap, which the barrier for electrons subtracts, is unchecked, as are the density, the permittivity and the bonds.", "properties": {}}, "caveats": ["The potential feels no long-range field, and it sets where the ions near the interface end up, and so the interface's dipole. Melting eight pairs again in r²SCAN moved their mean barriers by up to 0.7 eV, and the standard errors leave that out.", "A stack has a gap if r²SCAN gives it over 0.3 eV at its one k-point. The others are averaged in, and the mean is unsound if they are the majority.", "By our own rule, a cell is partly crystallised if its cations' strongest Bragg peak is over half a perfect crystal's. Glassy ones have 0.15 to 0.4 of it, and some lie between.", "The hybrid's gaps of these glasses can miss those of real films by about 2 eV either way. Silica's is 9.9 eV against a measured 8.9 (Afanas'ev and Stesmans, 2000)."], "against_photoemission": "This very pair wasn't compared. In the check's Ta₂O₅ on Si, the barrier for holes is 0.53 eV above one group's measured value. Nitrogen moves the valence edge, and this design may miss by another amount.", "this_stack": {"electron_barrier_ev": 1.101, "hole_barrier_ev": 2.017, "r2scan_gap_at_one_k_point_ev": 0.721}, "mean_of_all_stacks": {"electron_barrier_ev": 0.423, "hole_barrier_ev": 2.696, "percent_with_a_gap": 90.0}, "partly_crystallised": false, "strongest_bragg_peak_of_the_cations": 0.291, "mean_atom_of_the_channel_faces": {"bonds_to_insulator_anions": 2.0, "bonds_to_insulator_cations": 0.0, "bonds_along_the_face": 0.0, "share_with_under_four_bonds": 0.062}, "largest_force_left_ev_angstrom": 0.089, "quench_ps": 13.8, "structure_from_learned_potential": {"lattice_angstrom": [[10.88, 0.0, 0.0], [0.0, 10.88, 0.0], [0.0, 0.0, 30.592]], "sites_fractional": [["Si", 0.9908, 0.9718, 0.4477], ["Si", 0.2671, 0.2738, 0.4447], ["Si", 0.978, 0.4615, 0.4454], ["Si", 0.257, 0.7479, 0.4452], ["Si", 0.5131, 0.0286, 0.4415], ["Si", 0.7449, 0.2485, 0.4448], ["Si", 0.4765, 0.4666, 0.4292], ["Si", 0.7684, 0.7883, 0.4524], ["Si", 0.1267, 0.3754, 0.3991], ["Si", 0.3665, 0.128, 0.3992], ["Si", 0.1246, 0.8657, 0.4007], ["Si", 0.3771, 0.6301, 0.3978], ["Si", 0.635, 0.3693, 0.3955], ["Si", 0.8816, 0.1212, 0.4037], ["Si", 0.6269, 0.8781, 0.4027], ["Si", 0.8762, 0.632, 0.4076], ["Si", 0.0, 0.2473, 0.3565], ["Si", 0.2457, 0.9975, 0.3564], ["Si", 0.9975, 0.7444, 0.3568], ["Si", 0.2489, 0.5015, 0.355], ["Si", 0.4967, 0.2476, 0.3544], ["Si", 0.7527, 0.0018, 0.3572], ["Si", 0.5062, 0.7544, 0.3561], ["Si", 0.7562, 0.5098, 0.3571], ["Si", 0.125, 0.125, 0.3112], ["Si", 0.375, 0.375, 0.3112], ["Si", 0.125, 0.625, 0.3112], ["Si", 0.375, 0.875, 0.3112], ["Si", 0.625, 0.125, 0.3112], ["Si", 0.875, 0.375, 0.3112], ["Si", 0.625, 0.625, 0.3112], ["Si", 0.875, 0.875, 0.3112], ["Si", 0.0, 0.0, 0.2667], ["Si", 0.25, 0.25, 0.2667], ["Si", 0.0, 0.5, 0.2667], ["Si", 0.25, 0.75, 0.2667], ["Si", 0.5, 0.0, 0.2667], ["Si", 0.75, 0.25, 0.2667], ["Si", 0.5, 0.5, 0.2667], ["Si", 0.75, 0.75, 0.2667], ["Si", 0.125, 0.375, 0.2223], ["Si", 0.375, 0.125, 0.2223], ["Si", 0.125, 0.875, 0.2223], ["Si", 0.375, 0.625, 0.2223], ["Si", 0.625, 0.375, 0.2223], ["Si", 0.875, 0.125, 0.2223], ["Si", 0.625, 0.875, 0.2223], ["Si", 0.875, 0.625, 0.2223], ["Si", 0.0, 0.25, 0.1778], ["Si", 0.25, 0.0, 0.1778], ["Si", 0.0, 0.75, 0.1778], ["Si", 0.25, 0.5, 0.1778], ["Si", 0.5, 0.25, 0.1778], ["Si", 0.75, 0.0, 0.1778], ["Si", 0.5, 0.75, 0.1778], ["Si", 0.75, 0.5, 0.1778], ["Si", 0.125, 0.125, 0.1334], ["Si", 0.375, 0.375, 0.1334], ["Si", 0.125, 0.625, 0.1334], ["Si", 0.375, 0.875, 0.1334], ["Si", 0.625, 0.125, 0.1334], ["Si", 0.875, 0.375, 0.1334], ["Si", 0.625, 0.625, 0.1334], ["Si", 0.875, 0.875, 0.1334], ["Si", 0.9943, 0.0054, 0.0862], ["Si", 0.2444, 0.2531, 0.0867], ["Si", 0.9973, 0.5003, 0.0876], ["Si", 0.2429, 0.7541, 0.0881], ["Si", 0.4937, 0.0059, 0.0904], ["Si", 0.7458, 0.2556, 0.0887], ["Si", 0.4951, 0.5034, 0.0869], ["Si", 0.7438, 0.7546, 0.0881], ["Si", 0.1171, 0.3742, 0.0394], ["Si", 0.3692, 0.1248, 0.044], ["Si", 0.1182, 0.8794, 0.0412], ["Si", 0.3647, 0.6278, 0.0426], ["Si", 0.6186, 0.3756, 0.0427], ["Si", 0.8646, 0.1328, 0.0416], ["Si", 0.6154, 0.8838, 0.0456], ["Si", 0.8618, 0.622, 0.0443], ["Si", 0.9619, 0.2775, 0.9941], ["Si", 0.265, 0.9855, 0.997], ["Si", 0.0013, 0.7304, 0.0018], ["Si", 0.2227, 0.5213, 0.996], ["Si", 0.5079, 0.2337, 0.9989], ["Si", 0.7131, 0.0291, 0.9998], ["Si", 0.4696, 0.7802, 0.0025], ["Si", 0.755, 0.4843, 0.9962], ["Ta", 0.2925, 0.2043, 0.7066], ["N", 0.0181, 0.4539, 0.5011], ["O", 0.6529, 0.2257, 0.6823], ["O", 0.0053, 0.9761, 0.9027], ["Ta", 0.2376, 0.6904, 0.621], ["O", 0.0792, 0.5513, 0.7625], ["O", 0.6465, 0.5039, 0.7767], ["O", 0.3392, 0.0372, 0.7178], ["O", 0.5968, 0.0346, 0.847], ["O", 0.1715, 0.6366, 0.6779], ["O", 0.4745, 0.5179, 0.8978], ["Sc", 0.7845, 0.6767, 0.5474], ["N", 0.6334, 0.7597, 0.7987], ["N", 0.3587, 0.3142, 0.7501], ["Ta", 0.0942, 0.6222, 0.9158], ["O", 0.9943, 0.2285, 0.9432], ["Sc", 0.5428, 0.2679, 0.6329], ["O", 0.0641, 0.0007, 0.4937], ["Ta", 0.1279, 0.1442, 0.5354], ["O", 0.8653, 0.3616, 0.4512], ["O", 0.0658, 0.7837, 0.6225], ["O", 0.1691, 0.5609, 0.5825], ["O", 0.6917, 0.7901, 0.8873], ["Sc", 0.8568, 0.8681, 0.9156], ["O", 0.441, 0.7706, 0.7332], ["Ta", 0.5498, 0.8691, 0.8392], ["N", 0.7155, 0.2723, 0.5007], ["O", 0.5503, 0.0243, 0.6461], ["O", 0.1705, 0.0934, 0.842], ["O", 0.6978, 0.5472, 0.9525], ["Ta", 0.0152, 0.2993, 0.6305], ["O", 0.5008, 0.8818, 0.5639], ["Ta", 0.8027, 0.6936, 0.8381], ["O", 0.542, 0.7981, 0.6537], ["O", 0.6746, 0.6844, 0.6012], ["Ta", 0.603, 0.146, 0.5228], ["O", 0.5287, 0.2199, 0.569], ["O", 0.3778, 0.2489, 0.6578], ["N", 0.0249, 0.4549, 0.6543], ["Ta", 0.5388, 0.6463, 0.7609], ["N", 0.8661, 0.9007, 0.473], ["N", 0.5861, 0.9781, 0.7301], ["N", 0.9176, 0.3858, 0.8252], ["Ta", 0.6922, 0.0626, 0.6913], ["O", 0.1325, 0.2223, 0.6789], ["O", 0.1275, 0.2587, 0.5832], ["Ta", 0.3574, 0.385, 0.9137], ["O", 0.9926, 0.0461, 0.7834], ["O", 0.4645, 0.7518, 0.8764], ["N", 0.2103, 0.0517, 0.9517], ["Ta", 0.3392, 0.4003, 0.801], ["O", 0.6111, 0.1302, 0.9827], ["Sc", 0.2788, 0.7582, 0.857], ["O", 0.534, 0.7221, 0.9599], ["O", 0.369, 0.8805, 0.9853], ["Ta", 0.1265, 0.132, 0.9087], ["O", 0.7814, 0.4992, 0.5371], ["Ta", 0.9532, 0.9168, 0.624], ["O", 0.1844, 0.8529, 0.7484], ["Ta", 0.002, 0.5533, 0.705], ["O", 0.731, 0.2918, 0.8863], ["O", 0.3825, 0.375, 0.4539], ["O", 0.2782, 0.8376, 0.659], ["O", 0.4012, 0.5662, 0.7901], ["Ta", 0.1, 0.5915, 0.5273], ["O", 0.9715, 0.6905, 0.5353], ["Ta", 0.0047, 0.9731, 0.8388], ["O", 0.8647, 0.5899, 0.7928], ["O", 0.8372, 0.8522, 0.5744], ["N", 0.9601, 0.6631, 0.8658], ["O", 0.8596, 0.8763, 0.8409], ["Ta", 0.5932, 0.6331, 0.9106], ["O", 0.7007, 0.7242, 0.4931], ["Ta", 0.9922, 0.1221, 0.7159], ["O", 0.7849, 0.9561, 0.6481], ["O", 0.2264, 0.2704, 0.9004], ["O", 0.5939, 0.6044, 0.7028], ["O", 0.4336, 0.3211, 0.8468], ["O", 0.3873, 0.8975, 0.8177], ["O", 0.701, 0.2704, 0.7912], ["O", 0.1033, 0.6214, 0.9862], ["O", 0.9537, 0.2739, 0.754], ["Ta", 0.4648, 0.9123, 0.6944], ["O", 0.1604, 0.1527, 0.756], ["Sc", 0.243, 0.9886, 0.7863], ["O", 0.264, 0.7775, 0.5635], ["O", 0.8503, 0.471, 0.7194], ["Sc", 0.6429, 0.8927, 0.6066], ["N", 0.0381, 0.9712, 0.6808], ["O", 0.6203, 0.1341, 0.4497], ["O", 0.7062, 0.5712, 0.8648], ["Ta", 0.791, 0.411, 0.7745], ["O", 0.0075, 0.4572, 0.9004], ["N", 0.1647, 0.3757, 0.8143], ["Ta", 0.0341, 0.5301, 0.823], ["O", 0.341, 0.8366, 0.4757], ["O", 0.1839, 0.5932, 0.8554], ["Sc", 0.6094, 0.2208, 0.8435], ["Ta", 0.0538, 0.2373, 0.8051], ["O", 0.187, 0.65, 0.4773], ["O", 0.9658, 0.7221, 0.7009], ["Ta", 0.3569, 0.9005, 0.5351], ["Ta", 0.883, 0.9962, 0.5335], ["O", 0.2664, 0.0365, 0.5516], ["O", 0.1934, 0.7605, 0.9129], ["N", 0.9687, 0.1761, 0.8596], ["N", 0.7184, 0.0425, 0.5483], ["N", 0.0059, 0.0244, 0.5812], ["O", 0.8587, 0.3825, 0.9782], ["O", 0.1366, 0.8649, 0.8294], ["O", 0.7755, 0.9636, 0.9583], ["N", 0.4403, 0.3059, 0.9566], ["O", 0.8895, 0.3256, 0.5864], ["N", 0.2058, 0.2274, 0.4912], ["Ta", 0.564, 0.6116, 0.6417], ["Ta", 0.8633, 0.3551, 0.5265], ["O", 0.9109, 0.196, 0.6656], ["O", 0.9571, 0.7401, 0.9496], ["O", 0.9394, 0.174, 0.5199], ["O", 0.5785, 0.4471, 0.6285], ["N", 0.2415, 0.5019, 0.941], ["Ta", 0.8989, 0.3185, 0.8874], ["Ta", 0.1242, 0.8186, 0.6947], ["O", 0.8343, 0.0604, 0.7272], ["O", 0.3951, 0.6212, 0.6246], ["O", 0.4754, 0.0269, 0.4946]]}, "structure_after_r2scan": {"lattice_angstrom": [[10.88, 0.0, 0.0], [0.0, 10.88, 0.0], [0.0, 0.0, 30.592]], "sites_fractional": [["Si", 0.9905, 0.9718, 0.4479], ["Si", 0.2668, 0.2729, 0.4446], ["Si", 0.9779, 0.4616, 0.4461], ["Si", 0.2586, 0.7473, 0.4447], ["Si", 0.5171, 0.0293, 0.4414], ["Si", 0.7462, 0.249, 0.4462], ["Si", 0.4713, 0.4641, 0.4274], ["Si", 0.7694, 0.7864, 0.4526], ["Si", 0.1254, 0.3749, 0.3997], ["Si", 0.3682, 0.1275, 0.4], ["Si", 0.1255, 0.8669, 0.4012], ["Si", 0.3771, 0.6313, 0.3969], ["Si", 0.636, 0.3698, 0.3965], ["Si", 0.882, 0.1218, 0.4048], ["Si", 0.6281, 0.8773, 0.4032], ["Si", 0.8776, 0.6318, 0.4084], ["Si", 0.9992, 0.2468, 0.3564], ["Si", 0.2469, 0.9978, 0.3563], ["Si", 0.9984, 0.7445, 0.357], ["Si", 0.2478, 0.4998, 0.3548], ["Si", 0.4968, 0.2478, 0.3546], ["Si", 0.7535, 0.0022, 0.3574], ["Si", 0.5074, 0.7555, 0.3555], ["Si", 0.7566, 0.5098, 0.3572], ["Si", 0.125, 0.125, 0.3112], ["Si", 0.375, 0.375, 0.3112], ["Si", 0.125, 0.625, 0.3112], ["Si", 0.375, 0.875, 0.3112], ["Si", 0.625, 0.125, 0.3112], ["Si", 0.875, 0.375, 0.3112], ["Si", 0.625, 0.625, 0.3112], ["Si", 0.875, 0.875, 0.3112], ["Si", 0.0, 0.0, 0.2667], ["Si", 0.25, 0.25, 0.2667], ["Si", 0.0, 0.5, 0.2667], ["Si", 0.25, 0.75, 0.2667], ["Si", 0.5, 0.0, 0.2667], ["Si", 0.75, 0.25, 0.2667], ["Si", 0.5, 0.5, 0.2667], ["Si", 0.75, 0.75, 0.2667], ["Si", 0.125, 0.375, 0.2223], ["Si", 0.375, 0.125, 0.2223], ["Si", 0.125, 0.875, 0.2223], ["Si", 0.375, 0.625, 0.2223], ["Si", 0.625, 0.375, 0.2223], ["Si", 0.875, 0.125, 0.2223], ["Si", 0.625, 0.875, 0.2223], ["Si", 0.875, 0.625, 0.2223], ["Si", 0.0, 0.25, 0.1778], ["Si", 0.25, 0.0, 0.1778], ["Si", 0.0, 0.75, 0.1778], ["Si", 0.25, 0.5, 0.1778], ["Si", 0.5, 0.25, 0.1778], ["Si", 0.75, 0.0, 0.1778], ["Si", 0.5, 0.75, 0.1778], ["Si", 0.75, 0.5, 0.1778], ["Si", 0.125, 0.125, 0.1334], ["Si", 0.375, 0.375, 0.1334], ["Si", 0.125, 0.625, 0.1334], ["Si", 0.375, 0.875, 0.1334], ["Si", 0.625, 0.125, 0.1334], ["Si", 0.875, 0.375, 0.1334], ["Si", 0.625, 0.625, 0.1334], ["Si", 0.875, 0.875, 0.1334], ["Si", 0.9996, 0.0005, 0.0869], ["Si", 0.249, 0.249, 0.0874], ["Si", 0.0017, 0.4973, 0.088], ["Si", 0.2469, 0.7501, 0.0883], ["Si", 0.4984, 0.0018, 0.0907], ["Si", 0.7504, 0.2521, 0.0892], ["Si", 0.4995, 0.4999, 0.0878], ["Si", 0.7485, 0.7507, 0.0887], ["Si", 0.1244, 0.3705, 0.0403], ["Si", 0.3756, 0.122, 0.0447], ["Si", 0.1241, 0.8752, 0.0412], ["Si", 0.373, 0.6249, 0.0435], ["Si", 0.6238, 0.3726, 0.0438], ["Si", 0.8724, 0.1281, 0.0431], ["Si", 0.6226, 0.8796, 0.0464], ["Si", 0.8681, 0.6193, 0.0446], ["Si", 0.9708, 0.2714, 0.9964], ["Si", 0.2756, 0.9793, 0.9989], ["Si", 0.0109, 0.7236, 0.0021], ["Si", 0.233, 0.517, 0.998], ["Si", 0.5177, 0.2283, 0.0006], ["Si", 0.7223, 0.0247, 0.0019], ["Si", 0.4796, 0.7752, 0.0034], ["Si", 0.7638, 0.4779, 0.9986], ["Ta", 0.306, 0.1989, 0.7082], ["N", 0.0208, 0.4526, 0.5016], ["O", 0.6651, 0.2225, 0.6828], ["O", 0.0213, 0.9718, 0.9041], ["Ta", 0.2482, 0.6859, 0.6197], ["O", 0.1055, 0.5469, 0.7605], ["O", 0.6709, 0.5015, 0.7777], ["O", 0.3541, 0.0327, 0.7192], ["O", 0.6194, 0.029, 0.8489], ["O", 0.1854, 0.6346, 0.6778], ["O", 0.4929, 0.5128, 0.8987], ["Sc", 0.7915, 0.6737, 0.547], ["N", 0.6527, 0.7524, 0.8], ["N", 0.38, 0.3037, 0.7521], ["Ta", 0.1083, 0.6148, 0.9166], ["O", 0.0074, 0.2213, 0.9459], ["Sc", 0.5537, 0.2636, 0.6334], ["O", 0.0634, 0.9975, 0.4946], ["Ta", 0.1326, 0.141, 0.5359], ["O", 0.865, 0.3623, 0.4535], ["O", 0.0787, 0.7816, 0.6227], ["O", 0.1744, 0.5598, 0.5825], ["O", 0.7088, 0.7854, 0.8882], ["Sc", 0.8697, 0.8671, 0.9171], ["O", 0.4606, 0.7668, 0.7351], ["Ta", 0.5709, 0.8639, 0.8403], ["N", 0.7215, 0.2685, 0.5023], ["O", 0.5631, 0.0198, 0.6476], ["O", 0.1876, 0.0863, 0.8442], ["O", 0.7099, 0.5417, 0.9545], ["Ta", 0.0267, 0.2951, 0.631], ["O", 0.5064, 0.8826, 0.5658], ["Ta", 0.8233, 0.6856, 0.8382], ["O", 0.5562, 0.7932, 0.6554], ["O", 0.6833, 0.6822, 0.6009], ["Ta", 0.6082, 0.142, 0.5236], ["O", 0.5332, 0.2154, 0.5697], ["O", 0.3907, 0.2454, 0.6596], ["N", 0.0421, 0.4504, 0.6545], ["Ta", 0.559, 0.6391, 0.7609], ["N", 0.866, 0.9002, 0.4732], ["N", 0.6014, 0.9751, 0.7311], ["N", 0.9423, 0.3873, 0.8283], ["Ta", 0.7067, 0.0602, 0.6921], ["O", 0.1451, 0.2189, 0.681], ["O", 0.1399, 0.252, 0.5844], ["Ta", 0.3721, 0.3821, 0.9151], ["O", 0.0091, 0.0433, 0.786], ["O", 0.4832, 0.7461, 0.8773], ["N", 0.2247, 0.0498, 0.9537], ["Ta", 0.3606, 0.3933, 0.802], ["O", 0.6204, 0.1252, 0.9844], ["Sc", 0.2978, 0.7532, 0.8591], ["O", 0.5472, 0.7166, 0.9613], ["O", 0.3796, 0.8758, 0.986], ["Ta", 0.1422, 0.1289, 0.9107], ["O", 0.7859, 0.4951, 0.5395], ["Ta", 0.9628, 0.9116, 0.6246], ["O", 0.1996, 0.8495, 0.7487], ["Ta", 0.0194, 0.551, 0.7044], ["O", 0.7491, 0.2856, 0.8893], ["O", 0.3799, 0.3771, 0.4548], ["O", 0.2909, 0.8349, 0.6591], ["O", 0.4224, 0.5578, 0.7898], ["Ta", 0.1057, 0.5901, 0.5268], ["O", 0.9776, 0.69, 0.5346], ["Ta", 0.0246, 0.9662, 0.8406], ["O", 0.8894, 0.5877, 0.7923], ["O", 0.8449, 0.8506, 0.5752], ["N", 0.9848, 0.6508, 0.8649], ["O", 0.8814, 0.8657, 0.8428], ["Ta", 0.6101, 0.6292, 0.9119], ["O", 0.7037, 0.7217, 0.4938], ["Ta", 0.0062, 0.1171, 0.7169], ["O", 0.796, 0.9512, 0.6497], ["O", 0.2411, 0.2678, 0.9016], ["O", 0.6085, 0.5965, 0.7025], ["O", 0.4529, 0.3144, 0.848], ["O", 0.4063, 0.8943, 0.8196], ["O", 0.7224, 0.2685, 0.794], ["O", 0.1144, 0.616, 0.9874], ["O", 0.9664, 0.2686, 0.7572], ["Ta", 0.48, 0.908, 0.6958], ["O", 0.176, 0.1485, 0.7579], ["Sc", 0.2613, 0.9821, 0.7875], ["O", 0.2744, 0.7732, 0.5634], ["O", 0.871, 0.4655, 0.7208], ["Sc", 0.6523, 0.889, 0.607], ["N", 0.0488, 0.9672, 0.6817], ["O", 0.6232, 0.1352, 0.4517], ["O", 0.731, 0.5661, 0.8675], ["Ta", 0.8152, 0.4065, 0.7762], ["O", 0.0166, 0.4525, 0.9099], ["N", 0.1848, 0.3698, 0.8152], ["Ta", 0.0623, 0.5265, 0.8207], ["O", 0.3446, 0.8332, 0.4758], ["O", 0.2072, 0.5833, 0.8571], ["Sc", 0.6293, 0.2152, 0.8455], ["Ta", 0.0692, 0.2319, 0.8071], ["O", 0.1896, 0.648, 0.4766], ["O", 0.9802, 0.719, 0.7007], ["Ta", 0.3655, 0.8986, 0.5347], ["Ta", 0.8882, 0.9927, 0.5341], ["O", 0.2708, 0.0313, 0.5511], ["O", 0.2092, 0.754, 0.914], ["N", 0.9849, 0.172, 0.8617], ["N", 0.725, 0.0407, 0.5503], ["N", 0.0124, 0.0213, 0.5824], ["O", 0.8652, 0.3735, 0.9816], ["O", 0.1562, 0.8585, 0.8302], ["O", 0.7883, 0.9587, 0.961], ["N", 0.4533, 0.3019, 0.9577], ["O", 0.9002, 0.3245, 0.588], ["N", 0.208, 0.2238, 0.4912], ["Ta", 0.5748, 0.6074, 0.6414], ["Ta", 0.8691, 0.353, 0.5276], ["O", 0.9241, 0.1944, 0.6677], ["O", 0.9691, 0.7352, 0.9497], ["O", 0.9456, 0.1725, 0.5217], ["O", 0.5895, 0.4428, 0.6286], ["N", 0.2585, 0.4978, 0.9434], ["Ta", 0.916, 0.316, 0.8897], ["Ta", 0.14, 0.8161, 0.6947], ["O", 0.8475, 0.0591, 0.7292], ["O", 0.4057, 0.6172, 0.6246], ["O", 0.4819, 0.0215, 0.4949]]}, "definitions": "The barrier for holes is the channel's valence edge less the insulator's, and that for electrons is the insulator's conduction edge less the channel's. By our own rule, the glass's valence edge passes over one filled level for every 20 anions, which in oxides usually puts it 0.2 to 0.7 eV under the highest, and with nitrogen can put it further. Its conduction edge passes over up to as many empty levels that are spread over fewer than ten atoms.", "run_times": ["r²SCAN and HSE06 on the channel's crystal in our DFT code (8 atoms): 26 s on 16 vCPUs (Intel Xeon).", "melt, quench and vibrations of the glass with PET-MAD, 6 runs (96 atoms): 1,120 to 2,317 s each on 4 vCPUs (AMD EPYC, Intel Xeon).", "r²SCAN relaxation of the glass in our DFT code, 6 runs (96 atoms): 196 to 384 s each on 16 vCPUs (AMD EPYC, Intel Xeon).", "levels of the glass in our DFT code, once with HSE06 and twice with dielectric-dependent PBE0, 6 runs (96 atoms): 262 to 320 s each on 16 vCPUs (AMD EPYC, Intel Xeon).", "melt and quench of the insulator on the channel with PET-MAD, 10 runs (214 atoms): 662 to 1,153 s each on 16 vCPUs (AMD EPYC, Intel Xeon).", "r²SCAN relaxation of the stack in our DFT code, 10 runs (214 atoms): 136 to 565 s each on 16 vCPUs (AMD EPYC, Intel Xeon)."]}